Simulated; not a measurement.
{"formula": "PdSnAs2", "space_group": "C2/m", "property": "Mössbauer parameters", "of": {"nucleus": "119Sn"}, "method": {"name": "r²SCAN", "program": "dft", "known_error": "In our tests its isomer shifts missed 27 measured ones by 0.12 mm/s on average, and its splittings were typically a quarter off, and too large for tin(II)."}, "notes": ["The parameters are for atoms at rest. Velocities are for the γ ray of 23.87 keV. The splitting has the sign of eQVzz, for the excited level's tabulated quadrupole moment Q of −132 mb (Stone, IAEA, INDC(NDS)-0833, 2021).", "The isomer shift is against CaSnO₃ or SnO₂, from the density at the nucleus by a straight line that is fitted to the measured shifts of 27 sites. How well it ranks similar crystals hasn't been tested.", "Spin–orbit coupling is left out, which can move the gradients at and beside Sn. In our tests it moved some heavy elements' by next to nothing, and Bi's in Bi₂Se₃ by over half."], "values": {"sites": {"Sn": {"isomer_shift_mm_per_s": 2.55, "quadrupole_splitting_mm_per_s": -1.72, "Vzz_1e21_V_per_m2": 20.2, "asymmetry": 0.4, "Vzz_axis": "towards a neighbouring As"}}}, "structure": {"cell": {"a": 11.522, "b": 3.631, "c": 4.178, "beta": 108.08}, "sites": [["Pd", "2a", 0, 0, 0], ["Sn", "2d", 0, 0.5, 0.5], ["As", "4i", 0.2273, 0, 0.1702]], "relaxed_in": "r²SCAN", "starting_structure": "a calculated one from the Alexandria database"}, "ground_state": {"method": "r²SCAN", "program": "dft", "energy_above_hull_meV_per_atom": 62, "magnetic_order": "none"}, "notes_on_the_results": {"notes": ["By Löwdin's projections, Sn's valence shell holds 1.63 s and 2.24 p electrons, of which the p orbital along the axis of Vzz holds 0.58 electrons, and the two across it 0.83 each on average. These counts move charge from anions to cations, so they compare only between sites with like neighbours, and to about 0.03 electron. In our tests such counts followed large changes of a gradient, but not always those of about 10%. In a few test crystals an s electron was worth about +3.6 mm/s of shift, and a p electron −0.4."]}, "run_times": {"this_property": ["r²SCAN single point with electric field gradients, 2 runs (4 atoms): 17 s (5,184 k-points) and 51 s (12,800 k-points) on 16 vCPUs (AMD EPYC).", "r²SCAN single point (4 atoms, 2,560 k-points): 16 s on 16 vCPUs (AMD EPYC).", "Together these used 22 vCPU-minutes."]}}